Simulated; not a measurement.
{"formula": "Pd3Si", "space_group": "Pnma", "property": "phonon spectrum", "method": {"name": "harmonic phonons by finite displacements in r²SCAN", "program": "The DFT code for the forces and phonopy 4.13 for the interpolation, with our own scripts for the force constants and sums", "known_error": "In our tests on crystals that r²SCAN makes metals without moments, the entropy at 298 K was typically 2% from the measured one and at worst 13% too low (13 crystals), the highest optical frequency at Γ, without any longitudinal shift, typically 4% and at worst 14% (14), and the zone's boundary wasn't tested."}, "notes": ["The force constants are from frozen waves at 8 distinct wavevectors, on a superlattice that is at least 10 Å across.", "The electrons are smeared by 0.15 eV, which weakens any anomaly that comes from the Fermi surface.", "The sums over the modes are given whether or not the crystal survives to each temperature, and leave out anharmonicity, thermal expansion and the electrons' part.", "The k-points can move a metal's low modes far: in our tests a denser mesh raised one by half in one metal, and made a large imaginary one real in another.", "An instability that the Fermi surface causes between the calculated wavevectors could be missed, as could a weak one to a uniform strain.", "The Debye temperature is that of a Debye spectrum with the same mean frequency, and can lie far from the usual one, which rests on the sound waves.", "The dispersion's lines are in the reciprocal axes of the conventional cell, and run from Γ up to the wave that doubles the primitive cell. A point with * is interpolated, which is least sure for the lowest branches, and can make a real mode imaginary.", "Wavevectors q are in the reciprocal axes of the conventional cell."], "caution": "The crystal's structure or ground state is in some doubt; see the notes after the results.", "values": {"has_imaginary_modes": false, "highest_frequency_cm-1": 393, "optical_frequencies_at_gamma_cm-1": [69, 81, 92, 94, 97, 97, 99, 100, 111, 112, 114, 120, 121, 123, 135, 135, 138, 139, 142, 147, 148, 148, 157, 158, 159, 163, 164, 164, 166, 173, 176, 178, 203, 289, 302, 303, 306, 312, 313, 315, 363, 366, 376, 386, 390], "frequencies_at_zone_boundary_cm-1": {"q = (0, 1/2, 0)": [51, 51, 55, 55, 86, 86, 94, 94, 99, 99, 106, 106, 116, 116, 119, 119, 126, 126, 134, 134, 143, 143, 144, 144, 147, 147, 149, 149, 166, 166, 176, 176, 177, 177, 192, 192, 294, 294, 308, 308, 316, 316, 342, 342, 370, 370, 390, 390], "q = (0, 0, 1/2)": [58, 58, 72, 72, 80, 80, 92, 92, 93, 93, 103, 103, 117, 117, 125, 125, 131, 131, 131, 131, 140, 140, 144, 144, 151, 151, 162, 162, 166, 166, 176, 176, 176, 176, 194, 194, 309, 309, 310, 310, 322, 322, 335, 335, 369, 369, 386, 386], "q = (1/2, 1/2, 0)": [58, 58, 58, 58, 83, 83, 83, 83, 106, 106, 106, 106, 123, 123, 123, 123, 129, 129, 129, 129, 142, 142, 142, 142, 149, 149, 149, 149, 168, 168, 168, 168, 188, 188, 188, 188, 300, 300, 300, 300, 325, 325, 325, 325, 382, 382, 382, 382], "q = (0, 1/2, 1/2)": [59, 59, 62, 62, 69, 69, 96, 96, 107, 107, 109, 109, 119, 119, 123, 123, 124, 124, 135, 135, 138, 138, 145, 145, 151, 151, 156, 156, 160, 160, 169, 169, 185, 185, 191, 191, 304, 304, 306, 306, 327, 327, 342, 342, 369, 369, 383, 383], "q = (1/2, 0, 0)": [62, 62, 70, 70, 78, 78, 92, 92, 107, 107, 108, 108, 112, 112, 113, 113, 124, 124, 130, 130, 135, 135, 140, 140, 154, 154, 162, 162, 162, 162, 175, 175, 180, 180, 192, 192, 298, 298, 305, 305, 310, 310, 339, 339, 374, 374, 387, 387], "q = (1/2, 0, 1/2)": [63, 63, 68, 68, 86, 86, 90, 90, 92, 92, 93, 93, 108, 108, 119, 119, 120, 120, 122, 122, 149, 149, 151, 151, 155, 155, 160, 160, 166, 166, 173, 173, 176, 176, 195, 195, 308, 308, 310, 310, 310, 310, 332, 332, 377, 377, 393, 393], "q = (1/2, 1/2, 1/2)": [68, 68, 68, 68, 82, 82, 82, 82, 99, 99, 99, 99, 110, 110, 110, 110, 130, 130, 130, 130, 143, 143, 143, 143, 157, 157, 157, 157, 177, 177, 177, 177, 182, 182, 182, 182, 303, 303, 303, 303, 327, 327, 327, 327, 386, 386, 386, 386]}, "dispersion_cm-1": {"(ζ, 0, 0)": {"ζ = 0": [0, 0, 0, 69, 81, 92, 94, 97, 97, 99, 100, 111, 112, 114, 120, 121, 123, 135, 135, 138, 139, 142, 147, 148, 148, 157, 158, 159, 163, 164, 164, 166, 173, 176, 178, 203, 289, 302, 303, 306, 312, 313, 315, 363, 366, 376, 386, 390], "ζ = 1/4*": [32, 37, 60, 71, 86, 87, 88, 88, 103, 103, 104, 105, 108, 115, 120, 120, 123, 131, 131, 131, 133, 145, 148, 149, 153, 153, 153, 160, 160, 160, 171, 174, 177, 180, 183, 199, 292, 301, 305, 305, 307, 315, 323, 355, 368, 379, 381, 391], "ζ = 1/2": [62, 62, 70, 70, 78, 78, 92, 92, 107, 107, 108, 108, 112, 112, 113, 113, 124, 124, 130, 130, 135, 135, 140, 140, 154, 154, 162, 162, 162, 162, 175, 175, 180, 180, 192, 192, 298, 298, 305, 305, 310, 310, 339, 339, 374, 374, 387, 387]}, "(0, ζ, 0)": {"ζ = 0": [0, 0, 0, 69, 81, 92, 94, 97, 97, 99, 100, 111, 112, 114, 120, 121, 123, 135, 135, 138, 139, 142, 147, 148, 148, 157, 158, 159, 163, 164, 164, 166, 173, 176, 178, 203, 289, 302, 303, 306, 312, 313, 315, 363, 366, 376, 386, 390], "ζ = 1/4*": [28, 29, 54, 64, 79, 83, 93, 94, 94, 99, 110, 111, 115, 115, 116, 123, 127, 128, 139, 140, 140, 142, 143, 143, 146, 148, 153, 153, 164, 168, 170, 171, 176, 177, 183, 200, 290, 299, 303, 313, 314, 315, 319, 358, 367, 374, 387, 391], "ζ = 1/2": [51, 51, 55, 55, 86, 86, 94, 94, 99, 99, 106, 106, 116, 116, 119, 119, 126, 126, 134, 134, 143, 143, 144, 144, 147, 147, 149, 149, 166, 166, 176, 176, 177, 177, 192, 192, 294, 294, 308, 308, 316, 316, 342, 342, 370, 370, 390, 390]}, "(0, 0, ζ)": {"ζ = 0": [0, 0, 0, 69, 81, 92, 94, 97, 97, 99, 100, 111, 112, 114, 120, 121, 123, 135, 135, 138, 139, 142, 147, 148, 148, 157, 158, 159, 163, 164, 164, 166, 173, 176, 178, 203, 289, 302, 303, 306, 312, 313, 315, 363, 366, 376, 386, 390], "ζ = 1/4*": [35, 39, 63, 79, 79, 84, 89, 92, 98, 99, 102, 102, 109, 115, 118, 120, 123, 129, 136, 136, 140, 144, 145, 149, 157, 159, 159, 160, 163, 164, 167, 168, 178, 183, 187, 193, 302, 305, 307, 308, 312, 318, 321, 354, 367, 374, 386, 388], "ζ = 1/2": [58, 58, 72, 72, 80, 80, 92, 92, 93, 93, 103, 103, 117, 117, 125, 125, 131, 131, 131, 131, 140, 140, 144, 144, 151, 151, 162, 162, 166, 166, 176, 176, 176, 176, 194, 194, 309, 309, 310, 310, 322, 322, 335, 335, 369, 369, 386, 386]}}, "density_of_states": {"bin_width_cm-1": 20, "percent_of_modes": [0, 1, 3, 6, 9, 12, 13, 13, 12, 6, 0, 0, 0, 0, 1, 10, 4, 1, 4, 5]}, "mean_frequency_cm-1": 180, "mean_frequency_by_element_cm-1": {"Pd": 136, "Si": 311}, "debye_temperature_of_the_mean_frequency_K": 344, "widest_gap_cm-1": 86, "branch_groups": [{"branches": 36, "range_cm-1": [0, 203], "kinetic_energy_percent": {"Pd": 96}}, {"branches": 12, "range_cm-1": [289, 393], "kinetic_energy_percent": {"Si": 88, "Pd": 12}}], "zero_point_energy_meV_per_atom": 33.4, "vibrational_free_energy_meV_per_atom": {"50 K": 33, "100 K": 29, "200 K": 10, "298 K": -19, "600 K": -152, "1000 K": -387}, "vibrational_entropy_J_per_K_mol_atoms": {"50 K": 3.5, "100 K": 11.4, "200 K": 24.2, "298 K": 33.1, "600 K": 49.9, "1000 K": 62.4}, "isochoric_heat_capacity_J_per_K_mol_atoms": {"50 K": 7.4, "100 K": 15.3, "200 K": 21.3, "298 K": 23.1, "600 K": 24.5, "1000 K": 24.8}, "isochoric_specific_heat_at_298_K_J_per_g_K": 0.266, "mean_on_site_force_constant_N_per_m": {"Pd": 135, "Si": 171}, "rms_displacement_along_one_axis_at_298_K_Å": {"Pd": 0.081, "Si": 0.082}, "rms_displacement_along_one_axis_at_0_K_Å": {"Pd": 0.037, "Si": 0.048}, "rms_displacement_by_axis_at_298_K_Å": {"Pd": {"a": 0.083, "b": 0.076, "c": 0.083}, "Si": {"a": 0.08, "b": 0.079, "c": 0.087}}}, "structure": {"cell": {"a": 5.829, "b": 7.549, "c": 5.276}, "sites": [["Pd", "4c", 0.0055, 0.25, 0.0973], ["Pd", "8d", 0.1777, 0.0525, 0.6759], ["Si", "4c", 0.393, 0.25, 0.9692]], "relaxed_in": "r²SCAN", "starting_structure": "a calculated one from the Materials Project"}, "ground_state": {"method": "r²SCAN", "program": "dft", "energy_above_hull_meV_per_atom": 0, "magnetic_order": "none"}, "notes_on_the_results": {"notes": ["The zone's boundary is listed only where a wave doubles the cell. The softest mode there has 93% of its kinetic energy on Pd, and moves the atoms mostly along c. Pd moves furthest.", "The remaining notes are on the crystal's structure and ground state.", "Learned potentials relaxed some other structures of this formula and put them higher, and DFT didn't calculate them, so one may still be lower."]}, "run_times": {"this_property": ["r²SCAN single point, 60 runs: from 22 s (16 atoms, 512 k-points) to 2.6 min (32 atoms, 256 k-points) on 16 vCPUs, summing to 1.8 h.", "phonopy, phonon spectrum and thermal properties from given force constants (16 atoms): 2 s on 4 vCPUs (AMD EPYC).", "phonopy, phonon density of states from given force constants (16 atoms): 2 s on 4 vCPUs (AMD EPYC).", "phonopy, phonon dispersion from given force constants (16 atoms): 2 s on 4 vCPUs (AMD EPYC).", "Together these used 29 vCPU-hours."]}}